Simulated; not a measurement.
{"formula": "KSr2F6", "space_group": "Immm", "property": "refractive index and optical absorption", "method": {"name": "r²SCAN by independent particles, moved to HSE06's gap, without excitons, local fields, phonons or spin–orbit coupling", "program": "dft", "known_error": "We have no test on magnets, and in our tests on 54 other crystals with direct gaps over 1.2 eV, it missed the refractive index measured below the gap by 3% on average."}, "notes": ["The onsets share the error of HSE06's gap. We have no test on such magnets, and in our tests on 44 magnetic insulators of 3d metals HSE06 missed the measured gap by 0.7 eV on average.", "Coordinates of k are in the reciprocal axes of the conventional cell.", "The remaining notes are on the crystal's structure and ground state.", "Where the moments lie on non-metals, the gap in r²SCAN can be far narrower than a hybrid functional's.", "r²SCAN can choose the wrong magnetic order, or give one to a crystal that really has none."], "caution": "Some of these results are doubtful; see the notes after them.", "values": {"refractive_index_at_long_wavelengths": 1.45, "electronic_permittivity": 2.1, "refractive_index_at_589_nm": 1.47, "refractive_index_at_589_nm_by_polarisation": {"along a": 1.42, "along b": 1.57, "along c": 1.41}, "birefringence_at_long_wavelengths": 0.133, "birefringence_at_589_nm": 0.153, "abbe_number": 27, "onset_of_direct_absorption_at_1_per_μm_eV": 3.05, "onset_above_band_gap_eV": 0.24, "onset_of_direct_absorption_at_10_per_μm_eV": 5.3, "direct_absorption_at_589_nm_per_μm": 0, "efficiency_of_an_ideal_solar_cell_0.5_μm_thick_by_direct_absorption_percent": 2.7}, "structure": {"cell": {"a": 3.997, "b": 5.881, "c": 13.228}, "sites": [["K", "2a", 0, 0, 0], ["Sr", "4i", 0, 0, 0.3178], ["F", "4h", 0, 0.1666, 0.5], ["F", "8l", 0, 0.2524, 0.1702]], "relaxed_in": "r²SCAN", "starting_structure": "a calculated one from the Alexandria database"}, "ground_state": {"method": "r²SCAN", "program": "dft", "energy_above_hull_meV_per_atom": 51, "magnetic_order": "ferromagnetic", "kind_of_order_is_decided_in_this_method": false}, "notes_on_the_results": {"notes": ["Every transition is moved up by 1.80 eV, which makes the least direct gap 3.04 eV, as in HSE06. The band gap in HSE06 is 2.81 eV, and without a phonon or the flip of a spin nothing is absorbed between the two.", "The transition across r²SCAN's least direct gap, at a point near k = (0.12, 0.5, 0.46), is forbidden or nearly so: its Kane energy 2|p|²/m is under 0.01 eV. The first transition at that point whose mean Kane energy is 1 eV or more lies 2.31 eV higher.", "Some polarisation reaches 1 per μm at 3.04 eV, and at 3.24 eV all of them do, a spread of 0.20 eV. By axis, it is first reached at 3.07 eV along a, 3.24 eV along b and 3.04 eV along c.", "Up to 10 eV, the mean ε₂, smoothed by 0.1 eV, has peaks of 0.19 at 3.2 eV and 3.5 at 5.5 eV.", "Sunlight (AM1.5G) offers 3.0 mA/cm² above the band gap of 2.81 eV, of which a film 500 nm thick on a mirror, with no reflection at its front, absorbs 1.2 by direct transitions. With only the radiative loss of a perfect absorber with that gap, a film's efficiency would be 2.7%. That is as uncertain as the absorption near the edge.", "The shift exceeds the gap that it corrects, so the strength of the absorption near the edge is uncertain. Where that absorption is strong, the index is uncertain too, even at long wavelengths. In a magnet one shift for all transitions is crude, and those within an ion's own shell, which colour many such crystals, are missing.", "The remaining notes are on the crystal's structure and ground state.", "The magnetic order is undecided, since the lowest states are too close to rank with confidence.", "The gap depends on the order: in r²SCAN and on the same k-points, another state, with opposed spins and no net moment, has a gap that is 0.10 eV wider."]}, "run_times": {"this_property": ["HSE06 single point with band energies (9 atoms, 48 k-points, bands at 8 k-points, spin-polarised): 25 s on 16 vCPUs (Intel Xeon).", "r²SCAN single point with independent-particle optics (9 atoms, 432 k-points, 78 bands, k·p interpolation between the k-points, spin-polarised): 54 s on 16 vCPUs (Intel Xeon).", "r²SCAN single point with independent-particle optics (9 atoms, 432 k-points, 1 k-point for the optics, 23 empty bands, spin-polarised): 26 s on 16 vCPUs (Intel Xeon).", "Together these used 28 vCPU-minutes."]}}